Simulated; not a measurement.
{"formula": "LaCo6Ga6", "space_group": "Immm", "property": "orbital make-up of the electronic states", "method": {"name": "r²SCAN, with Löwdin's projections of the states", "program": "our DFT code", "known_error": "In our tests on 61 crystals, our DFT code and VASP agreed within 0.05 eV on a centre and 1 point on a share nine times in ten, but another choice of orbitals often changes a share by 10 to 60% of itself, and typically moves a centre by 0.1 eV, or by 0.3 for an early metal's d and 0.7 for a metal's p."}, "notes": ["Our DFT code projects the states on free atoms' orbitals, made orthogonal by Löwdin's method, and our own script averages over energy, so counts and shares are approximate.", "A shell's centre is the mean energy of the middle 80% of its filled states, over all its element's atoms, and its marks are the means around their 10% and 90% points. Its count includes its share of the bonds, so a formally empty shell has one too.", "Energies are from the Fermi level, and states are counted down to −12 eV, or −17 for La 5d, Ga 4s and Ga 4p. A shell may have gaps between its marks, so its centre is a mean and needn't be a level. Weight in a distant band can pull a mark far out, and the centre too.", "Densities of states are of both spins, and are converged to about 5%, except beside narrow peaks and in dips. Those at the Fermi level are averaged over about 0.1 eV, so beside a steep edge they take in its tail.", "The rest of the states lies in shells that aren't named, such as most elements' outer s, or in no orbital, as between the atoms. Most metals' empty p shells aren't projected on, so their neighbours' counts and shares take in part of that weight.", "The d shell of La is wide enough to take in part of the neighbours' states, so its weight in the filled states and at the Fermi level can be too high.", "The f shell of La is empty in the free atom, so its count is mixed in from other states, and its weight in the filled states and at the Fermi level depends much on the projection.", "The remaining notes are on the crystal's structure and ground state.", "r²SCAN puts the magnetic metals Cr, Fe and Co too low in energy beside many of their compounds, so one that has been made can seem unstable, most of all where that element is among its competing phases.", "r²SCAN can give a metal moments that are too large, or that the real one lacks, and can choose the wrong order."], "values": {"filled_shells": {"La 5d": {"electrons_per_atom": 2.6, "centre_eV": -3.0, "lower_mark_eV": -7.1, "upper_mark_eV": -0.6}, "La 4f": {"electrons_per_atom": 0.2, "centre_eV": -1.85, "lower_mark_eV": -4.7, "upper_mark_eV": -0.4}, "Co 3d": {"electrons_per_atom": 7.7, "centre_eV": -2.71, "lower_mark_eV": -4.5, "upper_mark_eV": -1.0}, "Ga 4s": {"electrons_per_atom": 1.1, "centre_eV": -6.71, "lower_mark_eV": -10.3, "upper_mark_eV": -2.5}, "Ga 4p": {"electrons_per_atom": 2.3, "centre_eV": -3.86, "lower_mark_eV": -9.0, "upper_mark_eV": -0.8}}, "states_at_the_fermi_level_per_eV_per_atom": 0.42, "mean_states_per_eV_per_atom_in_ranges_from_the_fermi_level": {"−1.5 to 0 eV": 0.63, "−0.3 to 0 eV": 0.39, "0 to 0.3 eV": 0.5, "0 to 1.5 eV": 0.67}, "shares_at_the_fermi_level_percent": {"Co 3d": 60, "Ga 4p": 24, "La 5d": 7, "Ga 4s": 2, "La 4f": 1, "the rest": 5}, "states_at_the_fermi_level_per_eV_per_atom_of_its_element": {"La 5d": 0.4, "La 4f": 0.065, "Co 3d": 0.55, "Ga 4s": 0.023, "Ga 4p": 0.22}}, "structure": {"cell": {"a": 4.977, "b": 8.683, "c": 8.653}, "sites": [["La", "2a", 0, 0, 0], ["Co", "4j", 0.5, 0, 0.2421], ["Co", "8k", 0.25, 0.25, 0.25], ["Ga", "4g", 0, 0.3513, 0], ["Ga", "4h", 0, 0.2923, 0.5], ["Ga", "4i", 0, 0, 0.3468]], "relaxed_in": "r²SCAN", "starting_structure": "a guess, made by putting other elements into another crystal's structure, and relaxing or resizing it with learned potentials"}, "ground_state": {"method": "r²SCAN", "program": "our DFT code", "energy_above_hull_meV_per_atom": 34, "magnetic_order": "ferromagnetic"}, "notes_on_the_results": {"notes": ["Within 1.5 eV of the Fermi level the density of states, per eV and atom and averaged over about 0.1 eV, is highest (1.15) at +0.90 eV. It stays above half of that from +0.33 to +1.18 eV. Within 1.5 eV of the Fermi level it is lowest (0.35) at +1.45 eV."]}, "run_times": {"this_property": ["Our DFT code, r²SCAN single point with density of states (13 atoms, 8×8×8 k-mesh, 15×15×15 k-mesh for the density of states, spin-polarised): 5.2 min on 16 vCPUs (Intel Xeon)."]}}